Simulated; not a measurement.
{"formula": "C11H7ClN4O", "space_group": "P-1", "property": "refractive index and optical absorption", "method": {"name": "r²SCAN+rVV10 by independent particles, moved to HSE06's gap, without excitons, local fields, phonons or spin–orbit coupling", "program": "dft", "known_error": "In our tests on three crystals of molecules or rare-gas atoms the refractive index was 6 to 9% too high, partly because their relaxed cells are denser than the measured ones."}, "notes": ["Local fields, which are strong in a molecule or a molecular ion, would lower the index most along its bonds, and can halve the birefringence, though they hardly changed a carbonate's.", "The onsets rest on HSE06's gap, which is too narrow in such crystals, and leave out excitons, which lower a real edge and so take back much of that error, or reverse it. In our two tests, that gap lay 0.3 and 0.4 eV above the measured edge of absorption.", "Coordinates of k are in the reciprocal axes of the conventional cell.", "The remaining notes are on the crystal's structure and ground state.", "In a crystal of molecules, the gap in r²SCAN+rVV10 was typically 35 to 45% narrower than by G₀W₀ in our tests."], "values": {"refractive_index_at_long_wavelengths": 1.88, "electronic_permittivity": 3.52, "refractive_index_at_589_nm": 1.97, "refractive_index_at_589_nm_by_polarisation": {"at 43° from b": 1.53, "at 42° from c": 2.06, "at 49° from c": 2.25}, "birefringence_at_long_wavelengths": 0.585, "birefringence_at_589_nm": 0.717, "abbe_number": 11, "onset_of_direct_absorption_at_1_per_μm_eV": 3.34, "onset_above_band_gap_eV": 0.04, "onset_of_direct_absorption_at_10_per_μm_eV": 3.38, "direct_absorption_at_589_nm_per_μm": 0, "efficiency_of_an_ideal_solar_cell_0.5_μm_thick_by_direct_absorption_percent": 2.0}, "structure": {"cell": {"a": 5.836, "b": 8.808, "c": 10.063, "alpha": 82.16, "beta": 82.34, "gamma": 81.74}, "sites": [["C", "2i", 0.0061, 0.2699, 0.0671], ["C", "2i", 0.0007, 0.842, 0.3719], ["C", "2i", 0.0682, 0.7266, 0.7938], ["C", "2i", 0.1171, 0.8172, 0.0053], ["C", "2i", 0.1352, 0.2699, 0.79], ["C", "2i", 0.1361, 0.8813, 0.2377], ["C", "2i", 0.1912, 0.3439, 0.0038], ["C", "2i", 0.2615, 0.3457, 0.865], ["C", "2i", 0.2925, 0.3483, 0.552], ["C", "2i", 0.3145, 0.9642, 0.2124], ["C", "2i", 0.4604, 0.4151, 0.8074], ["H", "2i", 0.1007, 0.0547, 0.5901], ["H", "2i", 0.1087, 0.7847, 0.4494], ["H", "2i", 0.2108, 0.3568, 0.4596], ["H", "2i", 0.2849, 0.4019, 0.0636], ["H", "2i", 0.2947, 0.4641, 0.5779], ["H", "2i", 0.4103, 0.9936, 0.1158], ["H", "2i", 0.4703, 0.2902, 0.5341], ["O", "2i", 0.2762, 0.8913, 0.9559], ["N", "2i", 0.0385, 0.8123, 0.1436], ["N", "2i", 0.1327, 0.7214, 0.6804], ["N", "2i", 0.1539, 0.2617, 0.6586], ["N", "2i", 0.3714, 0.5295, 0.2335], ["Cl", "2i", 0.4056, 0.0362, 0.3446]], "relaxed_in": "r²SCAN+rVV10", "starting_structure": "a measured one from the Crystallography Open Database"}, "ground_state": {"method": "r²SCAN+rVV10", "program": "dft", "energy_above_hull_meV_per_atom": 342, "magnetic_order": "none"}, "notes_on_the_results": {"notes": ["Every transition is moved up by 0.76 eV, which makes the least direct gap 3.34 eV, as in HSE06. The band gap in HSE06 is 3.30 eV, and without phonons nothing is absorbed between the two.", "The transition across r²SCAN+rVV10's least direct gap, at a point near k = (−0.44, 0.07, 0.01), is weak: its Kane energy 2|p|²/m is 0.30 eV, as a mean over polarisations. The first transition at that point whose mean Kane energy is 1 eV or more lies 1.27 eV higher. But absorption is strong just above that gap, so the transition across the least direct gap doesn't describe the edge.", "Some polarisation reaches 1 per μm at 3.34 eV, and at 3.66 eV all of them do, a spread of 0.32 eV. The first polarisation lies at 51° from a and the last at 40° from a, 89° apart.", "Up to 10 eV, the mean ε₂, smoothed by 0.1 eV, has 5 peaks, of which the lowest in energy and the most prominent are 3.5 at 3.8 eV, 3.4 at 5.2 eV, 2.4 at 7.1 eV and 2.9 at 8.7 eV."]}, "run_times": {"this_property": ["HSE06 single point with band energies (48 atoms, 24 k-points, bands at 6 k-points): 30 s on 32 vCPUs (AMD EPYC).", "r²SCAN+rVV10 single point with independent-particle optics (48 atoms, 40 k-points, 204 bands, k·p interpolation between the k-points): 42 s on 16 vCPUs (AMD EPYC).", "r²SCAN+rVV10 single point with independent-particle optics (48 atoms, 40 k-points, 1 k-point for the optics, 69 empty bands): 34 s on 16 vCPUs (AMD EPYC).", "Together these used 36 vCPU-minutes."]}}